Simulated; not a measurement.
{"formula": "K6ZnBi5", "space_group": "Pmmn", "property": "orbital make-up of the electronic states", "method": {"name": "r²SCAN+rVV10, with Löwdin's projections of the states", "program": "our DFT code", "known_error": "In our tests on 61 crystals, our DFT code and VASP agreed within 0.05 eV on a centre and 1 point on a share nine times in ten, but another choice of orbitals often changes a share by 10 to 60% of itself, and typically moves a centre by 0.1 eV, or by 0.3 for an early metal's d and 0.7 for a metal's p."}, "notes": ["Our DFT code projects the states on free atoms' orbitals, made orthogonal by Löwdin's method, and our own script averages over energy, so counts and shares are approximate.", "A shell's centre is the mean energy of the middle 80% of its filled states, over all its element's atoms, and its marks are the means around their 10% and 90% points. Its count includes its share of the bonds, so a formally empty shell has one too.", "In our tests against measurement (in arXiv:1505.05245 and arXiv:2007.11150), r²SCAN put the d states of Zn and Cd 1.6 to 3.2 eV too high.", "Energies are from the Fermi level, and states are counted down to −17 eV. A shell may have gaps between its marks, so its centre is a mean and needn't be a level. Weight in a distant band can pull a mark far out, and the centre too.", "Densities of states are of both spins, and are converged to about 5%, except beside narrow peaks and in dips. Those at the Fermi level are averaged over about 0.1 eV, so beside a steep edge they take in its tail.", "The empty d shell of K isn't projected on, though those of Ca, Sr and Ba are. So the other atoms' figures take in part of that weight, and can read up to about a fifth higher than they would beside one of those three.", "The rest of the states lies in shells that aren't named, such as most elements' outer s, or in no orbital, as between the atoms. Most metals' empty p shells aren't projected on, so their neighbours' counts and shares take in part of that weight.", "These states are calculated without spin–orbit coupling, which would split Bi 6p."], "values": {"filled_shells": {"K 3p": {"electrons_per_atom": 6.0, "centre_eV": -14.84, "lower_mark_eV": -15.0, "upper_mark_eV": -14.6}, "Zn 3d": {"electrons_per_atom": 10.0, "centre_eV": -7.06, "lower_mark_eV": -7.1, "upper_mark_eV": -7.0}, "Bi 6s": {"electrons_per_atom": 1.8, "centre_eV": -10.27, "lower_mark_eV": -11.8, "upper_mark_eV": -8.2}, "Bi 6p": {"electrons_per_atom": 4.0, "centre_eV": -1.55, "lower_mark_eV": -3.7, "upper_mark_eV": -0.3}}, "states_at_the_fermi_level_per_eV_per_atom": 0.21, "mean_states_per_eV_per_atom_in_ranges_from_the_fermi_level": {"−1.5 to 0 eV": 0.65, "−0.3 to 0 eV": null, "0 to 0.3 eV": 0.11, "0 to 1.5 eV": 0.2}, "shares_at_the_fermi_level_percent": {"Bi 6p": 92, "the rest": 8}, "states_at_the_fermi_level_per_eV_per_atom_of_its_element": {"Zn 3d": 0.006, "Bi 6s": 0.002, "Bi 6p": 0.47}}, "structure": {"origin_choice": 2, "cell": {"a": 5.477, "b": 15.207, "c": 11.477}, "sites": [["K", "2a", 0.25, 0.25, 0.1072], ["K", "2a", 0.25, 0.25, 0.7532], ["K", "4e", 0.25, 0.1181, 0.4393], ["K", "4e", 0.25, 0.518, 0.8153], ["Zn", "2b", 0.25, 0.75, 0.4615], ["Bi", "2b", 0.25, 0.75, 0.6927], ["Bi", "4e", 0.25, 0.6016, 0.3316], ["Bi", "4e", 0.25, 0.6504, 0.0812]], "relaxed_in": "r²SCAN+rVV10", "starting_structure": "a calculated one from the Materials Project"}, "ground_state": {"method": "r²SCAN+rVV10", "program": "our DFT code", "energy_above_hull_meV_per_atom": 0, "magnetic_order": "none"}, "notes_on_the_results": {"notes": ["No value is given for the mean density of states from −0.3 to 0 eV, since the k-mesh may be too coarse for it.", "Within 1.5 eV of the Fermi level the density of states, per eV and atom and averaged over about 0.1 eV, is highest (1.07) at −1.10 eV. It stays above half of that from −1.33 to −0.12 eV. Within 1.5 eV of the Fermi level it is lowest (0.062) at +0.70 eV."]}, "run_times": {"this_property": ["Our DFT code, r²SCAN+rVV10 single point with density of states (24 atoms, 63 k-points, 360-point k-mesh for the density of states): 2.7 min on 16 vCPUs (AMD EPYC)."]}}